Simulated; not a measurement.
{"formula": "Sc2ZrAs2", "space_group": "P4/mbm", "property": "electric field gradients and quadrupole couplings", "method": {"name": "r²SCAN", "program": "dft", "known_error": "In our tests on 74 crystals, none a known magnet or with a U, 83 quadrupole couplings lay typically 10% from the measured ones, but small ones can be far off, and in four salts with nearly degenerate d orbitals Fe's Mössbauer splittings were mostly 1.6 to 3 times too large."}, "notes": ["The gradients are for atoms at rest. Vzz is the tensor's principal value of largest size. A coupling is the size of eQVzz/h, for the isotope's tabulated quadrupole moment Q (Stone, IAEA, INDC(NDS)-0833, 2021).", "The gradients are those of the magnetic state, whose order, uneven filling of the orbitals or slight distortion can give a site a gradient or an asymmetry that the structure's symmetry forbids. Where it makes a site's atoms differ, the largest is given. An NQR line leaves out the hyperfine field of that order, which would split it."], "caution": "Some of these results are doubtful; see the notes after them.", "structure": {"cell": {"a": 7.265, "c": 3.729}, "sites": [["Sc", "4g", 0.1542, 0.6542, 0], ["Zr", "2b", 0, 0, 0.5], ["As", "4h", 0.3495, 0.8495, 0.5]], "relaxed_in": "r²SCAN", "starting_structure": "a calculated one from the Alexandria database"}, "values": {"sites": {"Sc": {"Vzz_1e21_V_per_m2": 1.02, "asymmetry": 0.29, "isotope": "45Sc", "quadrupole_coupling_size_MHz": 5.43, "highest_NQR_line_MHz": 1.15}, "Zr": {"Vzz_1e21_V_per_m2": -3.83, "asymmetry": 0.0, "isotope": "91Zr", "quadrupole_coupling_size_MHz": 16.3, "highest_NQR_line_MHz": 4.89}, "As": {"Vzz_1e21_V_per_m2": 4.6, "asymmetry": 0.64, "Vzz_axis": "at right angles to c", "isotope": "75As", "quadrupole_coupling_size_MHz": 34.6, "highest_NQR_line_MHz": 18.4}}}, "ground_state": {"method": "r²SCAN", "program": "dft", "energy_above_hull_meV_per_atom": 83, "magnetic_order": "antiferromagnetic", "kind_of_order_is_decided_in_this_method": false}, "notes_on_the_results": {"notes": ["By Löwdin's projections, As's p orbital along the axis of Vzz holds 1.28 electrons, and the two across it 1.36 each on average. These counts move charge from anions to cations, so they compare only between sites with like neighbours, and to about 0.03 electron. In our tests an imbalance of under 0.2 electron followed the gradient poorly.", "At Sc and Zr, a coarser mesh of k-points may change the gradient by up to a quarter, or by 0.04 × 10²¹ V/m² where it is small.", "The remaining notes are on the crystal's structure and ground state.", "The magnetic order is undecided, since the lowest states are too close to rank with confidence. DFT often gives a metal weak moments that the real one lacks, so this one's may not be real."]}, "run_times": {"this_property": ["r²SCAN single point with electric field gradients, 2 runs (10 atoms, spin-polarised): 77 s (980 k-points) and 2.7 min (1,920 k-points) on 16 vCPUs (Intel Xeon).", "r²SCAN single point (10 atoms, 448 k-points, spin-polarised): 77 s on 16 vCPUs (Intel Xeon).", "Together these used 85 vCPU-minutes."]}}